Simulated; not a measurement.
{"formula": "Ag2ZnSn", "space_group": "P4/mmm", "property": "Mössbauer parameters", "of": {"nucleus": "119Sn"}, "method": {"name": "r²SCAN", "program": "dft", "known_error": "In our tests its isomer shifts missed 27 measured ones by 0.12 mm/s on average, and its splittings were typically a quarter off, and too large for tin(II)."}, "notes": ["The parameters are for atoms at rest. Velocities are for the γ ray of 23.87 keV. The splitting has the sign of eQVzz, for the excited level's tabulated quadrupole moment Q of −132 mb (Stone, IAEA, INDC(NDS)-0833, 2021).", "The isomer shift is against CaSnO₃ or SnO₂, from the density at the nucleus by a straight line that is fitted to the measured shifts of 27 sites. How well it ranks similar crystals hasn't been tested.", "Spin–orbit coupling is left out, which can move the gradients at and beside Sn. In our tests it moved some heavy elements' by next to nothing, and Bi's in Bi₂Se₃ by over half.", "The remaining notes are on the crystal's structure and ground state.", "r²SCAN puts grey tin, the reference for Sn, about 0.1 eV per atom too far below white tin, the metal (against the real difference in Mehl et al., arXiv:2010.07168). So a metal's formation energy can be about 0.1 eV too high for each Sn atom, as our fit to measured intermetallics also finds, with a wide scatter. That changes its energy above the hull only where elemental Sn is a competing phase."], "caution": "The crystal's structure or ground state is in some doubt; see the notes after the results.", "structure": {"cell": {"a": 2.985, "c": 8.478}, "sites": [["Ag", "2g", 0, 0, 0.2085], ["Zn", "1c", 0.5, 0.5, 0], ["Sn", "1d", 0.5, 0.5, 0.5]], "relaxed_in": "r²SCAN", "starting_structure": "a calculated one from the Alexandria database"}, "values": {"sites": {"Sn": {"isomer_shift_mm_per_s": 2.61, "quadrupole_splitting_mm_per_s": -0.65, "Vzz_1e21_V_per_m2": 7.79, "asymmetry": 0, "Vzz_axis": "along c"}}}, "ground_state": {"method": "r²SCAN", "program": "dft", "energy_above_hull_meV_per_atom": 122, "magnetic_order": "none"}, "notes_on_the_results": {"notes": ["By Löwdin's projections, Sn's valence shell holds 1.60 s and 2.82 p electrons, of which the p orbital along the axis of Vzz holds 1.06 electrons, and the two across it 0.88 each on average. These counts move charge from anions to cations, so they compare only between sites with like neighbours, and to about 0.03 electron. In our tests an imbalance of under 0.2 electron followed the gradient poorly. In a few test crystals an s electron was worth about +3.6 mm/s of shift, and a p electron −0.4.", "The remaining notes are on the crystal's structure and ground state.", "The crystal's relaxation moved far from the starting structure."]}, "run_times": {"this_property": ["r²SCAN single point with electric field gradients (4 atoms, 12,996 k-points): 14 s on 16 vCPUs (AMD EPYC).", "r²SCAN single point with electric field gradients (4 atoms, 5,054 k-points): 18 s on 4 vCPUs (Intel Xeon).", "r²SCAN single point (4 atoms, 2,700 k-points): 18 s on 4 vCPUs (Intel Xeon).", "Together these used 6.1 vCPU-minutes."]}}